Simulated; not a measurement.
{"formula": "CaSeF6", "space_group": "R-3", "property": "orbital make-up of the electronic states", "method": {"name": "r²SCAN, with Löwdin's projections of the states", "program": "our DFT code", "known_error": "In our tests on 61 crystals, our DFT code and VASP agreed within 0.05 eV on a centre and 1 point on a share nine times in ten, but another choice of orbitals often changes a share by 10 to 60% of itself, and typically moves a centre by 0.1 eV, or by 0.3 for an early metal's d and 0.7 for a metal's p."}, "notes": ["Our DFT code projects the states on free atoms' orbitals, made orthogonal by Löwdin's method, and our own script averages over energy, so counts and shares are approximate.", "A shell's centre is the mean energy of the middle 80% of its filled states, over all its element's atoms, and its marks are the means around their 10% and 90% points. Its count includes its share of the bonds, so a formally empty shell has one too.", "What a shell has below the lowest energy that is counted, as in the 2s bands of N, O and F, is left out, so its count can be short.", "Energies are from the valence-band top, and states are counted down to −12 eV. A shell may have gaps between its marks, so its centre is a mean and needn't be a level. Weight in a distant band can pull a mark far out, and the centre too.", "The shares of the highest filled and the lowest empty state are means over any states that are degenerate with them. Those within 0.3 eV can differ, since a flatter band nearby can outweigh that state.", "The rest of the states lies in shells that aren't named, such as most elements' outer s, or in no orbital, as between the atoms. Most metals' empty p shells aren't projected on, so their neighbours' counts and shares take in part of that weight.", "The empty d shell of Ca is projected on for the shares, and not for the counts.", "The d shell of Ca is wide enough to take in part of the neighbours' states, so its weight in the filled states can be too high.", "These states are calculated without spin–orbit coupling, which would split Se 4p.", "The remaining notes are on the crystal's structure and ground state.", "The gap of a halide in r²SCAN is typically 25 to 35% too narrow, by our tests."], "values": {"filled_shells": {"Se 4p": {"electrons_per_atom": 1.6, "centre_eV": -6.33, "lower_mark_eV": -6.5, "upper_mark_eV": -6.2}, "F 2p": {"electrons_per_atom": 5.5, "centre_eV": -3.23, "lower_mark_eV": -5.6, "upper_mark_eV": -2.1}}, "shares_within_0.3_eV_of_the_valence_band_top_percent": {"F 2p": 72, "Ca 3d": 2, "the rest": 26}, "shares_within_0.3_eV_of_the_conduction_band_bottom_percent": {"Se 4p": 59, "F 2p": 25, "Ca 3d": 5, "the rest": 10}, "shares_of_the_highest_filled_state_percent": {"F 2p": 74, "the rest": 26}, "shares_of_the_lowest_empty_state_percent": {"Se 4p": 57, "F 2p": 23, "Ca 3d": 9, "the rest": 11}}, "structure": {"cell": {"a": 5.38, "c": 14.779}, "sites": [["Ca", "3a", 0, 0, 0], ["Se", "3b", 0, 0, 0.5], ["F", "18f", 0.03, 0.385, 0.2432]], "relaxed_in": "r²SCAN", "starting_structure": "a calculated one, made by putting other elements into a structure from the Materials Project or the Crystallography Open Database and relaxing it with the learned potential PET-OMat"}, "ground_state": {"method": "r²SCAN", "program": "our DFT code", "energy_above_hull_meV_per_atom": 114, "magnetic_order": "none"}, "run_times": {"this_property": ["Our DFT code, r²SCAN single point with density of states, 2 runs (8 atoms, 6×6×6 k-mesh, 13×13×13 k-mesh for the density of states): 10 to 11 s each on 16 vCPUs (AMD EPYC).", "Of these, the runs added for the analysis of the shells (methods run: r²SCAN) used 2.9 vCPU-minutes.", "Of these, the runs added for the analysis of the band edges (methods run: r²SCAN) used 2.7 vCPU-minutes.", "A calculation may also rest on runs that weren't added for it."]}}